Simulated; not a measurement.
{"formula": "Rb4AgAuP2", "space_group": "C2/m", "property": "relaxed structure and formation energy", "method": {"name": "r²SCAN+rVV10", "program": "dft"}, "notes": ["A learned potential took the relaxation's first steps, and DFT finished it. No distortion of lower symmetry was looked for, except any that an order of spins or orbitals brings, so the crystal may be unstable against one.", "The values with spin–orbit coupling rest on a further run, with no atom moved. All the others leave it out.", "The hull is built from a list of measured and predicted phases of these elements, in the same method. Most of those were relaxed by a learned potential and then loosely by DFT, which in a few left the potential's cell as it was.", "In our tests the cohesive energies of 22 transition metals missed by 0.4 eV per atom on average, and a compound carries its elements' errors in proportion.", "The formation energy is relative to bcc Rb, fcc Ag, fcc Au and black P (measured enthalpies usually start from red P or else from white P, which lies higher).", "Our list of phases has no other structure of this formula, so none was compared.", "The gap in r²SCAN+rVV10 is typically 20 to 30% too narrow, by our tests."], "structure": {"cell": {"a": 7.737, "b": 10.207, "c": 6.114, "beta": 90.44}, "sites": [["Rb", "8j", 0.1426, 0.3294, 0.7475], ["Ag", "2a", 0, 0, 0], ["Au", "2c", 0, 0, 0.5], ["P", "4i", 0.2433, 0, 0.7479]], "relaxed_in": "r²SCAN+rVV10", "before_relaxation": {"source": "a calculated one from the Open Quantum Materials Database", "space_group": "C2/m", "cell": {"a": 7.747, "b": 10.399, "c": 6.374, "beta": 90.24}, "sites": [["Rb", "8j", 0.1444, 0.3283, 0.7473], ["Ag", "2a", 0, 0, 0], ["Au", "2c", 0, 0, 0.5], ["P", "4i", 0.2395, 0, 0.7474]]}}, "values": {"formation_energy_eV_per_atom": -0.486, "energy_above_hull_meV_per_atom": 0, "cohesive_energy_eV_per_atom": 2.66, "band_gap_eV": 1.21, "gap_is_direct": true, "least_direct_gap_eV": 1.21, "density_g_per_cm3": 4.87, "volume_Å3_per_atom": 30.17, "magnetic_order": "none", "formation_energy_with_spin_orbit_eV_per_atom": -0.486, "band_gap_with_spin_orbit_eV": 1.16, "least_direct_gap_with_spin_orbit_eV": 1.16, "dimensions_of_bonding": 3, "is_polar": false, "nearest_neighbours_Å": {"Au–P": 2.41, "Ag–P": 2.44, "Rb–P": 3.45}, "neighbours": {"Rb": "4 P at 3.45 to 3.65 Å, 1 Rb at 3.48 Å, 1 Ag at 3.61 Å and 1 Au at 3.61 Å [RbP₄, with angles of 88 to 132°]", "Ag": "2 P at 2.44 Å (180° apart) and 2 Au at 3.06 Å", "Au": "2 P at 2.41 Å (180° apart) and 2 Ag at 3.06 Å", "P": "1 Au at 2.41 Å, 1 Ag at 2.44 Å (Au–P–Ag 78°) and 8 Rb at 3.45 to 3.65 Å"}, "lowest_mixture_of_other_formulas": [{"formula": "Rb2AgP", "space_group": "Cmcm", "share_of_atoms": 0.5, "formation_energy_eV_per_atom": -0.411, "structure_is_by_analogy": true}, {"formula": "Rb2AuP", "space_group": "Cmcm", "share_of_atoms": 0.5, "formation_energy_eV_per_atom": -0.556, "structure_is_by_analogy": true}], "energy_above_that_mixture_meV_per_atom": -3}, "notes_on_the_results": {"notes": ["The relaxed crystal is itself among the listed phases, one from OQMD.", "No moments survive from a start with parallel spins.", "The band gap is direct, at Γ."], "on_the_method": {"known_error": "On compounds with a large volume per atom in our tests, it missed measured formation enthalpies by 0.06 eV per atom and volumes by 1.7% on average. Its competing phases and elements may have used any of our builds. Put on one zero, their energies agreed within 0.13 meV per atom in nine of ten, but about one magnetic run in fifty ended in another state."}}, "run_times": {"relaxation_and_ground_state": ["The learned potential PET-MAD, first guess at the structure, which DFT may not use (8 atoms): 13 s on 4 vCPUs (Intel Xeon).", "r²SCAN+rVV10 single point, 3 runs (8 atoms): from 10 s (24 k-points) to 18 s (150 k-points) on 4 vCPUs (Intel Xeon), summing to 44 s.", "r²SCAN+rVV10 relaxation (8 atoms, 36 k-points, 6 steps): 23 s on 4 vCPUs (Intel Xeon).", "r²SCAN+rVV10 single point with band energies (8 atoms, 36 k-points, bands at 100 k-points): 12 s on 16 vCPUs (Intel Xeon).", "r²SCAN+rVV10 single point with band energies (8 atoms, 36 k-points, bands at 5 k-points): 12 s on 4 vCPUs (Intel Xeon).", "r²SCAN+rVV10+SOC single point with band energies (8 atoms, 24 k-points, bands at 10 k-points): 8 s on 16 vCPUs (Intel Xeon).", "Together these used 11 vCPU-minutes."]}}